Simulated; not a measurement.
{"formula": "Ba3SbO6", "space_group": "P2_1/c", "property": "Mössbauer parameters", "of": {"nucleus": "121Sb"}, "method": {"name": "r²SCAN", "program": "dft", "known_error": "In our tests its isomer shifts missed 16 measured ones by 0.5 mm/s on average, and its quadrupole couplings missed 83 measured ones of various elements, three of them Sb's, by 10% in the median."}, "notes": ["The parameters are for atoms at rest. Velocities are for the γ ray of 37.13 keV. The coupling is eQVzz, for the ground level's tabulated quadrupole moment Q of −543 mb (Stone, IAEA, INDC(NDS)-0833, 2021).", "The hyperfine field rests on the calculated magnetic order, leaves out its orbital and dipolar parts, and isn't given as a value. At Sb in Pd₂MnSb it was 15% too large (Phys. Rev. C 13, OSTI 7362589).", "The isomer shift is against InSb, from the density at the nucleus by a straight line that is fitted to the measured shifts of 16 sites. In our tests that line put InSb itself at +0.47 mm/s, and not at zero. How well it ranks similar crystals hasn't been tested.", "Spin–orbit coupling is left out, which can move the gradients at and beside Sb. In our tests it moved some heavy elements' by next to nothing, and Bi's in Bi₂Se₃ by over half.", "The gradients are those of the magnetic state, whose order, uneven filling of the orbitals or slight distortion can give a site a gradient or an asymmetry that the structure's symmetry forbids.", "The remaining notes are on the crystal's structure and ground state.", "Without a U, r²SCAN can turn an insulating oxide or halide with moments into a metal.", "r²SCAN can give a metal moments that are too large, or that the real one lacks, and can choose the wrong order."], "caution": "The crystal's structure or ground state is in some doubt; see the notes after the results.", "structure": {"cell": {"a": 6.218, "b": 6.374, "c": 10.77, "beta": 124.87}, "sites": [["Ba", "2a", 0, 0, 0], ["Ba", "4e", 0.2614, 0.0395, 0.7475], ["Sb", "2d", 0.5, 0, 0.5], ["O", "4e", 0.1936, 0.0416, 0.2863], ["O", "4e", 0.2851, 0.6802, 0.0405], ["O", "4e", 0.3858, 0.2481, 0.0593]], "relaxed_in": "r²SCAN", "starting_structure": "a calculated one from the Alexandria database"}, "values": {"sites": {"Sb": {"isomer_shift_mm_per_s": 8.07, "quadrupole_coupling_mm_per_s": 1.48, "Vzz_1e21_V_per_m2": -3.39, "asymmetry": 0.53, "Vzz_axis": "towards a neighbouring O", "contact_hyperfine_field_T": null}}}, "ground_state": {"method": "r²SCAN", "program": "dft", "energy_above_hull_meV_per_atom": 72, "magnetic_order": "ferromagnetic", "kind_of_order_is_decided_in_this_method": false}, "notes_on_the_results": {"notes": ["At Sb the calculation gives a contact hyperfine field of −8.9 T, counted as positive along the crystal's net spin moment.", "By Löwdin's projections, Sb's valence shell holds 0.97 s and 1.79 p electrons, of which the p orbital along the axis of Vzz holds 0.60 electrons, and the two across it 0.59 each on average. These counts move charge from anions to cations, so they compare only between sites with like neighbours, and to about 0.03 electron. In our tests an imbalance of under 0.2 electron followed the gradient poorly. In a few test crystals an s electron was worth about −19 mm/s of shift, and a p electron +1.", "The remaining notes are on the crystal's structure and ground state.", "The magnetic order is undecided, since the lowest states are too close to rank with confidence."]}, "run_times": {"this_property": ["r²SCAN single point with electric field gradients, 2 runs (20 atoms, spin-polarised): 41 s (240 k-points) and 2.2 min (500 k-points) on 16 vCPUs (AMD EPYC).", "r²SCAN single point (20 atoms, 240 k-points, spin-polarised): 80 s on 16 vCPUs (AMD EPYC).", "Together these used 67 vCPU-minutes."]}}